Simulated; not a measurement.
{"formula": "Nb2Fe3Ge", "space_group": "P6_3/mmc", "property": "magnetic ground state among collinear orders", "method": {"name": "r²SCAN", "program": "dft", "known_error": "On metals of V to Ni other than oxides and halides in our tests, it told rightly whether a magnet has a net moment or is an antiferromagnet in 82 of 96, made strong magnets' net moments 14% too large on average, and gave moments to 13 of 22 that have no magnetic order. Its competing phases and elements may have used any of our builds. Put on one zero, their energies agreed within 0.13 meV per atom in nine of ten, but about one magnetic run in fifty ended in another state."}, "notes": ["The moments are spins alone, and a site's is that within a sphere whose radius is about 0.4 of its atom's shortest bond.", "r²SCAN puts the magnetic metals Cr, Fe and Co too low in energy beside many of their compounds, so one that has been made can seem unstable, most of all where that element is among its competing phases.", "Plain r²SCAN's moments in the antiferromagnetic metals that we tested were about right where the measured ones are large, but 1 to 2 μB too high where those are about 2 μB or less. Plain r²SCAN also gives moments, small or large, to many metals that have no magnetic order."], "caution": "Some of these results are doubtful; see the notes after them.", "structure": {"cell": {"a": 4.856, "c": 8.151}, "sites": [["Nb", "4f", "1/3", "2/3", 0.0634], ["Fe", "6h", 0.8286, 0.6572, 0.25], ["Ge", "2a", 0, 0, 0]], "relaxed_in": "r²SCAN", "starting_structure": "a calculated one from the Open Quantum Materials Database"}, "values": {"magnetic_order": "antiferromagnetic", "kind_of_order_is_decided_in_this_method": true, "net_moment_μB_per_formula_unit": 0.0, "site_moments_μB": {"Nb": [0.17, -0.17], "Fe": [2.45, -2.45]}, "list_of_orders": [{"order": "the ground state's order (spins opposed in none of the Fe–Fe pairs at 2.35 Å, none at 2.50 Å and all at 4.30 Å)", "energy_meV_per_magnetic_atom": -21}, {"order": "spins opposed in none of the Fe–Fe pairs at 2.35 Å, none at 2.50 Å and half at 4.30 Å", "energy_meV_per_magnetic_atom": -1.0}, {"order": "parallel spins", "energy_meV_per_magnetic_atom": 0}, {"order": "spins opposed in none of the Fe–Fe pairs at 2.35 Å, 2/3 at 2.50 Å and 2/3 at 4.30 Å", "energy_meV_per_magnetic_atom": 68}]}, "ground_state": {"method": "r²SCAN", "program": "dft", "energy_above_hull_meV_per_atom": 19}, "notes_on_the_results": {"notes": ["By their coarse meshes of k-points, the list's energies can be several meV off.", "Spins are parallel out to 4.21 Å, and opposed in all of the Fe–Fe pairs at 4.32 Å and in none at 4.86 Å. The spins form alternating (001) layers, 4.1 Å apart.", "This is the lowest state found from 19 collinear starts. The list's distances and energies, per Fe, are from rougher runs with fewer k-points, on the structure relaxed from parallel spins. With the two compared states relaxed and with the full k-points, this state lies 24 meV per Fe below parallel spins. The list leaves out further states, from +96 up."]}}